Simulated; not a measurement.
{"formula": "Mg2PH", "space_group": "R-3m", "property": "electric field gradients and quadrupole couplings", "method": {"name": "r²SCAN", "program": "dft", "known_error": "In our tests on 74 crystals, 83 quadrupole couplings of various elements lay typically 10% from the measured ones, and within 25% four times in five, though small ones can be far off."}, "notes": ["The gradients are for atoms at rest. Vzz is the tensor's principal value of largest size. A coupling is the size of eQVzz/h, for the isotope's tabulated quadrupole moment Q (Stone, IAEA, INDC(NDS)-0833, 2021).", "Our tests had no ²H.", "The remaining notes are on the crystal's structure and ground state.", "The gap in r²SCAN is typically 20 to 30% too narrow, by our tests."], "structure": {"cell": {"a": 4.006, "c": 17.608}, "sites": [["Mg", "6c", 0, 0, 0.3979], ["P", "3a", 0, 0, 0], ["H", "3b", 0, 0, 0.5]], "relaxed_in": "r²SCAN", "starting_structure": "a calculated one from the Alexandria database"}, "values": {"sites": {"Mg": {"Vzz_1e21_V_per_m2": -1.17, "asymmetry": 0.0, "Vzz_axis": "along c (towards a neighbouring H)", "isotope": "25Mg", "quadrupole_coupling_size_MHz": 5.63, "highest_NQR_line_MHz": 1.69}, "P": {"Vzz_1e21_V_per_m2": 0.25, "asymmetry": 0.0}, "H": {"Vzz_1e21_V_per_m2": 1.14, "asymmetry": 0.0, "isotope": "2H", "quadrupole_coupling_size_MHz": 0.079, "highest_NQR_line_MHz": 0.059}}}, "ground_state": {"method": "r²SCAN", "program": "dft", "energy_above_hull_meV_per_atom": 66, "magnetic_order": "none"}, "run_times": {"this_property": ["r²SCAN single point with electric field gradients (4 atoms, 500 k-points): 4 s on 4 vCPUs (Intel Xeon)."]}}